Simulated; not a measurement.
{"formula": "Sc3Al", "space_group": "Pm-3m", "property": "magnetic moments under pressure", "method": {"name": "r²SCAN, from cells of slightly less and more volume with the shape and atoms relaxed, at 0 K", "program": "dft", "known_error": "In our tests of r²SCAN on three strongly magnetic metals, the net moment's fall with pressure was within 12% of the measured one in two of them, but three times too small in YFe₂, and in 29 crystals whose d ln m/d ln V was 1 or more, another meta-GGA found no magnetic order in half, and typically differed by a factor of two in the rest."}, "notes": ["The remaining notes are on the crystal's structure and ground state.", "r²SCAN can give a metal moments that are too large, or that the real one lacks, and can choose the wrong order."], "caution": "The crystal's structure or ground state is in some doubt; see the notes after the results.", "structure": {"cell": {"a": 4.441}, "sites": [["Sc", "3c", 0, 0.5, 0.5], ["Al", "1a", 0, 0, 0]], "relaxed_in": "r²SCAN", "starting_structure": "a calculated one from the Open Quantum Materials Database"}, "values": {"log_moment_slope_with_log_volume": 0.69, "hydrostatic_bulk_modulus_GPa": 65.1}, "ground_state": {"method": "r²SCAN", "program": "dft", "energy_above_hull_meV_per_atom": 35, "magnetic_order": "ferromagnetic", "kind_of_order_is_decided_in_this_method": false}, "notes_on_the_results": {"notes": ["With 2% less and more volume (steps of 0.02 in ln V), and the shape and atoms relaxed, in the same magnetic order, the pressure changes by +1.34 and −1.26 GPa, which is a bulk modulus of 65.1 GPa.", "The integral of the spin density's size, which is 0.47 μB per atom, changes by −1.48% when squeezed and by +1.28% when stretched, so d ln m/d ln V is 0.69. The net moment changes by −0.021 and +0.017 μB per formula unit.", "The remaining notes are on the crystal's structure and ground state.", "The crystal lies 35 meV per atom above another structure of this formula, one from the Materials Project in space group P6_3/mmc.", "The magnetic order is undecided, since the lowest states are too close to rank with confidence."]}, "run_times": {"this_property": ["r²SCAN relaxation in a fixed cell, 3 runs (4 atoms, 2,916 k-points, spin-polarised, 1 step): 4 to 9 s each on 16 vCPUs (Intel Xeon), summing to 20 s."]}}